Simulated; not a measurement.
{"formula": "ScMgPdGa", "space_group": "F-43m", "property": "band gap", "method": {"name": "HSE06, without phonons or spin–orbit coupling", "program": "dft", "known_error": "In our tests HSE06 closed several narrow gaps, of up to 0.3 eV, and an optical one of 0.75 eV. A zero can also be false where the real crystal has a lower symmetry."}, "structure": {"cell": {"a": 6.53}, "sites": [["Sc", "4a", 0, 0, 0], ["Mg", "4b", 0.5, 0.5, 0.5], ["Pd", "4c", 0.25, 0.25, 0.25], ["Ga", "4d", 0.75, 0.75, 0.75]], "relaxed_in": "r²SCAN", "starting_structure": "a calculated one from the Alexandria database"}, "values": {"band_gap_eV": 0.0}, "ground_state": {"method": "r²SCAN", "program": "dft", "energy_above_hull_meV_per_atom": 45, "band_gap_eV": 0.0, "magnetic_order": "none"}, "run_times": {"this_property": ["HSE06 single point with band energies (4 atoms, 6×6×6 k-mesh, bands at 3 k-points): 15 s on 16 vCPUs (AMD EPYC)."]}}